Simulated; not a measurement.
{"fragment": "CHCHC", "formula": "C3H2", "covered_by": "O*, 8 in the cell, or 7.9 a nm²", "face": "Rh(111)", "about": "Part of a network of reactions for the thermal atomic layer deposition of Rh on itself. The slab was cut from the crystal at rev-vdW-DF2's lattice (a = 3.811 Å), and is 6.6 Å thick, with its lowest 50% of atoms held. In rev-vdW-DF2's tests of this slab with Cl, CO and an adatom, a finer k-mesh than the energies' moved an energy of adsorption by up to 0.01 eV (0.6%), a wider cell (where the site was the same) by 0.04 eV (2.1%), and more held layers by 0.06 eV (3.0%), where the percentages are of those energies' mean size. The clean slab has no moment in rev-vdW-DF2, but r²SCAN+rVV10 has a magnetic state that is 3 meV an atom lower, which isn't used.", "method": "Plane-wave PAW DFT in our DFT code. rev-vdW-DF2 made the structures and vibrations, from starts that learned potentials proposed, and r²SCAN+rVV10, optB88-vdW and RPBE are single points on those structures. optB88-vdW is close kin to rev-vdW-DF2, so their agreement shows little. RPBE has no dispersion, so it binds large fragments too weakly, to the slab and to each other. A star marks what is adsorbed. Energies are electronic, with no zero-point energy unless they say so. PET-MAD ran with D3 dispersion. The slab is Rh64, with its lowest 32 atoms held, in a cell of 1.01 nm² by 22.5 Å, with a dipole correction. Its k-mesh is 2×2 shifted for structures and 3×3 shifted for energies, which are extrapolated from a Gaussian smearing of 0.2 eV. Each energy had a search for lower electronic states. rev-vdW-DF2's also tested for a magnet, and the other methods have spin only where it found one. In a bond or a structure the slab's atoms are marked (s) and the layer's (l), and z is from the slab's highest atom under the layer alone. Atoms count as bonded within 1.22 times the sum of their covalent radii plus 0.1 Å, and hollows of different stacking aren't told apart. Wavenumbers are with the slab held still, so by the reduced mass the stretch of a bond to one of its atoms is too low, by up to about half where that atom is much the lighter. The layer is held still too, so the stretch of a heavy atom's bond to one of its light atoms can be several times too low. The layer's copies are spectators, and whatever the equation names is added to them. Every structure has that same count, which stay whole on the slab but are arranged anew, and its energy is taken against the layer alone, as its own search arranged it, which needn't be the lowest way. What is added can squeeze the spectators into the rest of a small cell, which can cost more than on a wide face at this coverage. Only a metal atom that is added, bare or in a complex, may bond to spectators, and not if one of its ligands is their like. Any other bond to one counts as another species, and so as another step. Whether such a layer would form, or last at a process's temperature, isn't tested here.", "the_layer_alone_in_rev-vdW-DF2": {"copies_by_their_bonds": {"O to 3 Rh": 8}}, "known_errors": ["Against 9 binding energies of H, O and small molecules on Ru, Rh and Ir, derived from measurements, the mean absolute error was 0.33 eV (29% of the mean size) in rev-vdW-DF2, 0.49 (43%) in r²SCAN+rVV10, 0.33 (29%) in optB88-vdW and 0.29 (25%) in RPBE. In rev-vdW-DF2, all of them were too strong. RPBE's error is mostly that of NH₃ and two alkanes, which it binds too weakly or not at all. In rev-vdW-DF2, 7 differences between them of over 0.2 eV (0.61 on average) were 25% off, and 100% had the right sign. So rev-vdW-DF2 missed our pass mark (0.2 eV and 25%, with differences under 50% off and 85% right in sign). Trends between faces are barely tested. No measured case had a halogen, a precursor or a large ligand, or was on Mo or a compound.", "That check is of clean faces. Among spectators only two values were checked, water's binding among O on Ru and CO's barrier to burning among O on Rh (with 0.44 of a layer, against the measured 0.5), and the mean absolute error was 0.18 eV (20% of the mean size) in rev-vdW-DF2, 0.33 (37%) in r²SCAN+rVV10, 0.18 (21%) in optB88-vdW and 0.27 (30%) in RPBE. These are too few for a pass.", "A lower arrangement may exist. A fragment that is no step's reactant has seldom had such a start.", "Of 161 random states and tops on covered faces, a search twice as long from another seed found one lower by over 0.1 eV for 29 (18%), by 1.12 eV at most, and only a higher one for 25. It found one for 1 of the 2 that had none.", "In 14 random cases with no spin in the narrower cells, VASP's r²SCAN+rVV10 gave the saddles' heights over their two ends within 0.008 eV of this program's on average (1.0% of their mean size), and 0.04 eV at worst."], "search": "The learned potential PET-MAD relaxed 56 starts, and then 32 changes to the lowest. Some were set aside, as it broke up (4 starts); it bonded to a spectator (1 start); a spectator rose out of contact with the slab (1 start); two spectators came within bonding distance (1 start). Another learned potential relaxed the lowest again. DFT relaxed 5 of the proposed structures.", "reaction": "3 CH4(g) → CHCHC* + 5 H2(g)", "its_energy_eV": {"covered": {"rev-vdW-DF2": 4.78, "r²SCAN+rVV10": 5.01, "optB88-vdW": 4.92, "RPBE": 6.03, "range": "1.25 eV, 24% of their mean size (0.23 eV without RPBE)", "signs": "agree"}, "clean": {"rev-vdW-DF2": 3.11, "r²SCAN+rVV10": 3.33, "optB88-vdW": 3.22, "RPBE": 4.23}}, "rise_from_the_clean_face_eV": {"rev-vdW-DF2": 1.67, "r²SCAN+rVV10": 1.68, "optB88-vdW": 1.69, "RPBE": 1.79, "range": "0.12 eV, 7% of their mean size (0.02 eV without RPBE)", "signs": "agree"}, "in_rev-vdW-DF2": {"bonded": "C to 3 Rh; C to 1 Rh; C to 2 Rh", "bonded_on_the_clean_face": "C to 3 Rh; C to 1 Rh; C to 2 Rh", "bonds_to_the_slab_Å": {"C1–Rh(s)": [1.94, 1.95, 2.02], "C2–Rh(s)": [2.27], "C4–Rh(s)": [2.02, 2.34]}, "own_bonds_Å": {"C1–C2": 1.43, "C2–H3": 1.1, "C2–C4": 1.41, "C4–H5": 1.1}, "bader_charge_e": -0.32, "bader_charges_e": {"C1": -0.3, "C2": -0.02, "H3": 0.1, "C4": -0.18, "H5": 0.09}, "work_function_eV": {"the_layer_alone": 6.42, "with_it": 5.78}, "wavenumbers_cm-1": "176 246 323 427 503 522 667 752 885 1050 1130 1219 1308 3001 3035", "to_the_nearest_spectators_Å": ["H5–O(l) 2.97", "C1–O(l) 3.02", "C1–O(l) 3.18"], "structure_Å": "C1 0.00 0.00 1.12; C2 -0.69 -0.82 2.07; H3 -1.19 -0.41 2.95; C4 -0.83 -2.17 1.67; H5 -1.42 -2.82 2.34; Rh(s) -1.48 -0.73 -0.05; Rh(s) -0.06 1.60 0.03; Rh(s) 1.34 -0.71 -0.11; Rh(s) -0.10 -2.99 -0.02; O(l) -4.01 -3.71 1.21; O(l) 2.60 -1.53 1.23; O(l) -0.10 3.18 1.22"}, "run_times": ["a search for a fragment's layers with the learned potential PET-MAD (84 atoms): 712 s on 16 vCPUs (AMD EPYC).", "anneals by molecular dynamics, and relaxations with a learned potential, and not DFT (72 atoms): 113 s on one shared H100.", "relaxations with a learned potential, and not DFT, 2 runs (72 to 77 atoms): 1 s each on one shared H100.", "rev-vdW-DF2 relaxation of a slab in our DFT code, 10 runs (72 to 77 atoms): 29 to 267 s each on 16 vCPUs (AMD EPYC, Intel Xeon).", "rev-vdW-DF2 single point on a slab in our DFT code, with a search for lower electronic states, 3 runs (72 to 77 atoms): 22 to 371 s each on 16 vCPUs (AMD EPYC, Intel Xeon).", "a search for a fragment's poses with the learned potential PET-MAD (69 atoms): 176 s on 16 vCPUs (AMD EPYC).", "a search for a fragment's poses among spectators with the learned potential PET-MAD (77 atoms): 274 s on 16 vCPUs (Intel Xeon).", "r²SCAN+rVV10 single point on a slab in our DFT code, with a search for lower electronic states, 2 runs (72 to 77 atoms): 107 to 161 s each on 16 vCPUs (AMD EPYC).", "optB88-vdW single point on a slab in our DFT code, with a search for lower electronic states, 2 runs (72 to 77 atoms): 33 to 56 s each on 16 vCPUs (AMD EPYC).", "RPBE single point on a slab in our DFT code, with a search for lower electronic states, 2 runs (72 to 77 atoms): 30 to 36 s each on 16 vCPUs (AMD EPYC).", "rev-vdW-DF2 force constants of an adsorbate by finite differences in our DFT code (77 atoms): 444 s on 16 vCPUs (AMD EPYC)."]}